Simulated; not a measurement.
{"formula": "Fe3Rh4Sn", "space_group": "P4/mmm", "property": "Mössbauer parameters", "of": {"nucleus": "119Sn"}, "method": {"name": "r²SCAN", "program": "dft", "known_error": "In our tests its isomer shifts missed 27 measured ones by 0.12 mm/s on average, and its splittings were typically a quarter off, and too large for tin(II)."}, "notes": ["The parameters are for atoms at rest. Velocities are for the γ ray of 23.87 keV. The splitting has the sign of eQVzz, for the excited level's tabulated quadrupole moment Q of −132 mb (Stone, IAEA, INDC(NDS)-0833, 2021).", "The hyperfine field rests on the calculated magnetic order, leaves out its orbital and dipolar parts, and isn't given as a value. At Sb in Pd₂MnSb it was 15% too large (Phys. Rev. C 13, OSTI 7362589).", "The isomer shift is against CaSnO₃ or SnO₂, from the density at the nucleus by a straight line that is fitted to the measured shifts of 27 sites. How well it ranks similar crystals hasn't been tested.", "Spin–orbit coupling is left out, which can move the gradients at and beside Sn. In our tests it moved some heavy elements' by next to nothing, and Bi's in Bi₂Se₃ by over half.", "The gradients are those of the magnetic state, whose order, uneven filling of the orbitals or slight distortion can give a site a gradient or an asymmetry that the structure's symmetry forbids.", "The remaining notes are on the crystal's structure and ground state.", "r²SCAN puts the magnetic metals Cr, Fe and Co too low in energy beside many of their compounds, so one that has been made can seem unstable, most of all where that element is among its competing phases.", "r²SCAN can give a metal moments that are too large, or that the real one lacks, and can choose the wrong order."], "values": {"sites": {"Sn": {"isomer_shift_mm_per_s": 1.29, "quadrupole_splitting_mm_per_s": 0.21, "Vzz_1e21_V_per_m2": -2.48, "asymmetry": 0.0, "Vzz_axis": "along c", "contact_hyperfine_field_T": null}}}, "structure": {"cell": {"a": 4.113, "c": 6.656}, "sites": [["Fe", "1a", 0, 0, 0], ["Fe", "1b", 0, 0, 0.5], ["Fe", "1c", 0.5, 0.5, 0], ["Rh", "4i", 0, 0.5, 0.2381], ["Sn", "1d", 0.5, 0.5, 0.5]], "relaxed_in": "r²SCAN", "starting_structure": "a calculated one from the Alexandria database"}, "ground_state": {"method": "r²SCAN", "program": "dft", "energy_above_hull_meV_per_atom": 34, "magnetic_order": "ferrimagnetic"}, "notes_on_the_results": {"notes": ["At Sn the calculation gives a contact hyperfine field of +5.6 T, counted as positive along the crystal's net spin moment.", "By Löwdin's projections, Sn's valence shell holds 1.35 s and 3.02 p electrons, of which the p orbital along the axis of Vzz holds 1.01 electrons, and the two across it 1.01 each on average. These counts move charge from anions to cations, so they compare only between sites with like neighbours, and to about 0.03 electron. In our tests an imbalance of under 0.2 electron followed the gradient poorly. In a few test crystals an s electron was worth about +3.6 mm/s of shift, and a p electron −0.4.", "The remaining notes are on the crystal's structure and ground state.", "The crystal's relaxation began in space group Pmma with 16 atoms in the primitive cell, and ended within 0.03 Å of the higher symmetry of space group P4/mmm."]}, "run_times": {"this_property": ["r²SCAN single point with electric field gradients, 2 runs (16 atoms, spin-polarised): 76 s (360 k-points) and 2.2 min (840 k-points) on 16 vCPUs (Intel Xeon).", "r²SCAN single point (16 atoms, 400 k-points, spin-polarised): 1.9 min on 16 vCPUs (Intel Xeon).", "Together these used 86 vCPU-minutes."]}}